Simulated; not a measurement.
{"formula": "SrNiCuIn", "space_group": "R3m", "property": "relaxed structure and formation energy", "method": {"name": "r²SCAN", "program": "dft", "known_error": "On alloys and other crystals with few anions or none in our tests, it missed measured formation enthalpies by 0.05 eV per atom and volumes by 1.5% on average. Its competing phases and elements may have used any of our builds. Put on one zero, their energies agreed within 0.13 meV per atom in nine of ten, but about one magnetic run in fifty ended in another state."}, "notes": ["A learned potential took the relaxation's first steps, and DFT finished it. No distortion of lower symmetry was looked for, except any that an order of spins or orbitals brings, so the crystal may be unstable against one.", "The hull is built from a list of measured and predicted phases of these elements, in the same method. Most of those were relaxed by a learned potential and then loosely by DFT, which in a few left the potential's cell as it was.", "In our tests the cohesive energies of 22 transition metals missed by 0.4 eV per atom on average, and a compound carries its elements' errors in proportion.", "The states at the Fermi level are averaged over about 0.1 eV.", "Our list of phases has no other structure of this formula, so none was compared."], "structure": {"cell": {"a": 4.432, "c": 15.805}, "sites": [["Sr", "3a", 0, 0, 0], ["Ni", "3a", 0, 0, 0.1847], ["Cu", "3a", 0, 0, 0.8114], ["In", "3a", 0, 0, 0.5065]], "relaxed_in": "r²SCAN", "before_relaxation": {"source": "a calculated one from the Alexandria database", "space_group": "R3m", "cell": {"a": 4.477, "c": 15.85}, "sites": [["Sr", "3a", 0, 0, 0], ["Ni", "3a", 0, 0, 0.1866], ["Cu", "3a", 0, 0, 0.8095], ["In", "3a", 0, 0, 0.5072]]}}, "values": {"formation_energy_eV_per_atom": -0.208, "energy_above_hull_meV_per_atom": 81, "cohesive_energy_eV_per_atom": 3.39, "band_gap_eV": 0.0, "states_at_fermi_level_per_eV_per_atom": 0.5, "unenhanced_sommerfeld_coefficient_mJ_per_K2_per_mol_of_atoms": 1.18, "density_g_per_cm3": 6.02, "volume_Å3_per_atom": 22.4, "magnetic_order": "none", "dimensions_of_bonding": 3, "is_polar": true, "nearest_neighbours_Å": {"Ni–In": 2.56, "Cu–In": 2.6, "Sr–Ni": 2.92}, "neighbours": {"Sr": "4 Ni (1 at 2.92 and 3 at 3.47 Å), 4 Cu (1 at 2.98 and 3 at 3.43 Å) and 6 In (3 at 3.60 and 3 at 3.75 Å)", "Ni": "3 In at 2.56 Å, 3 Cu at 2.64 Å and 4 Sr (1 at 2.92 and 3 at 3.47 Å)", "Cu": "3 In at 2.60 Å, 3 Ni at 2.64 Å and 4 Sr (1 at 2.98 and 3 at 3.43 Å)", "In": "3 Ni at 2.56 Å, 3 Cu at 2.60 Å and 6 Sr (3 at 3.60 and 3 at 3.75 Å) [distorted icosahedron]"}, "lowest_mixture_of_other_formulas": [{"formula": "SrIn", "space_group": "Fdd2", "share_of_atoms": 0.417, "formation_energy_eV_per_atom": -0.564, "structure_is_from": "the Materials Project"}, {"formula": "SrNiCu12", "space_group": "Fm-3c", "share_of_atoms": 0.292, "formation_energy_eV_per_atom": -0.049, "structure_is_by_analogy": true}, {"formula": "Ni", "share_of_atoms": 0.229}, {"formula": "SrIn2", "space_group": "P6_3/mmc", "share_of_atoms": 0.062, "formation_energy_eV_per_atom": -0.621, "structure_is_from": "the Materials Project"}], "energy_above_that_mixture_meV_per_atom": 81}, "notes_on_the_results": {"notes": ["The formation energy is relative to fcc Sr (ferromagnetic in r²SCAN, unlike the real metal; the moments lower that metal by about 8 meV per Sr atom), ferromagnetic fcc Ni, fcc Cu and tetragonal In.", "No lower state came from starting with parallel or opposed spins."]}, "run_times": {"relaxation_and_ground_state": ["The learned potential PET-OMat, first guess at the structure, which DFT may not use (4 atoms): 10 s on 4 vCPUs (AMD EPYC).", "r²SCAN single point, 7 runs: from 5 s (4 atoms, 8×8×8 k-mesh, light settings) to 26 s (8 atoms, 256 k-points, spin-polarised, light settings) on 4 vCPUs (AMD EPYC), summing to 80 s.", "r²SCAN single point, 2 runs (8 atoms, spin-polarised, light settings): 15 s (216 k-points) and 16 s (256 k-points) on 16 vCPUs (AMD EPYC).", "r²SCAN relaxation (4 atoms, 500 k-points, 5 steps): 16 s on 4 vCPUs (AMD EPYC).", "r²SCAN relaxation (4 atoms, 2,560 k-points, 5 steps): 15 s on 16 vCPUs (AMD EPYC).", "r²SCAN single point with band energies (4 atoms, 675 k-points, bands at 264 k-points): 25 s on 4 vCPUs (AMD EPYC).", "Together these used 21 vCPU-minutes."]}}